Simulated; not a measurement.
{"formula": "GdVO4", "space_group": "I4_1/amd", "property": "relaxed structure and ground state", "method": {"name": "r²SCANh", "program": "dft", "in_general": "The crystal is relaxed with density functional theory in a plane-wave PAW code, using r²SCANh, a hybrid of r²SCAN with a tenth of exact exchange, with spin. DFT starts from a learned potential's guess (PET-MAD or PET-OMat) where that lies near the starting structure, and from the starting structure too where the guess goes far. A few collinear magnetic orders are tried wherever a moment survives, and the relaxation keeps the starting symmetry unless such an order lowers it. All this is at 0 K, for perfectly ordered crystals, without zero-point energy, spin–orbit coupling, a Hubbard U or long-range dispersion forces. Here r²SCAN relaxes each crystal first and searches its magnetic orders. r²SCANh then relaxes it again on a coarser k-mesh, and its energy is corrected to the usual mesh by the change that r²SCAN shows between the two. That leaves an error of about 2 meV per atom in an insulator, and up to 20 in a metal. Where both functionals give a crystal no moments and a gap of over 0.15 eV, and r²SCAN shows that the coarser mesh displaces its structure, that is corrected in the same way."}, "structure": {"origin_choice": 2, "cell": {"a": 7.202, "c": 6.33}, "sites": [["Gd", "4a", 0, 0.75, 0.125], ["V", "4b", 0, 0.25, 0.375], ["O", "16h", 0, 0.0681, 0.2038]], "relaxed_in": "r²SCANh", "starting_structure": "a measured one from the Crystallography Open Database", "before_relaxation": {"space_group": "I4_1/amd", "origin_choice": 2, "cell": {"a": 7.19, "c": 6.33}, "sites": [["Gd", "4a", 0, 0.75, 0.125], ["V", "4b", 0, 0.25, 0.375], ["O", "16h", 0, 0.06, 0.225]]}}, "values": {"volume_Å3_per_atom": 13.68, "density_g_per_cm3": 5.51, "band_gap_eV": 4.29, "least_direct_gap_eV": 4.29, "magnetic_order": "antiferromagnetic", "net_spin_moment_μB_per_formula_unit": 0.0, "largest_atomic_spin_moment_μB": 6.9}, "measured": ["Measured at an unlisted temperature: a = 7.190 Å and c = 6.330 Å (Milligan and Vernon, Journal of Physical Chemistry 56, 145, 1952; COD 1527824). The relaxed volume is 0.3% larger. In the measured cell, the relaxed fractional coordinates put every atom within 0.15 Å of its measured place."], "notes_on_the_results": {"notes": ["Relaxed GdVO₄: space group I4_1/amd, 12 atoms in the primitive cell, 13.68 Å³ per atom, 5.51 g/cm³", "Neighbours: Gd has 8 O (4 at 2.34 and 4 at 2.46 Å) [distorted GdO₈ triangular dodecahedron]. V has 4 O at 1.70 Å [VO₄ tetrahedron, angles 101 to 114°]. O has 1 V at 1.70 Å and 2 Gd at 2.34 and 2.46 Å. The shortest Gd–V distance is 3.16 Å, Gd–Gd 3.93 Å and V–V 3.93 Å.", "DFT ends in this structure both from the starting structure and from a learned potential's guess. Those two relaxations were in r²SCAN, from whose result r²SCANh went on.", "Formation energy: −3.264 eV per atom, from ferromagnetic hcp Gd (space group P6_3/mmc), bcc V (space group Im-3m) and O₂ molecules.", "Magnetism: undecided, since r²SCANh can't rank its best parallel and opposed orders. The results here are for the one that is antiferromagnetic, with no net moment. Spins are opposed in all of the Gd–Gd pairs at 3.93 Å. The spins form alternating (110) layers, 2.5 Å apart. The moments within atomic spheres, whose radii are about 0.4 of each atom's shortest bond and so grow with it, are Gd ±6.90 μB. r²SCAN searched the magnetic orders from six collinear starts, and its best with opposed spins was then relaxed in r²SCANh, as were parallel spins. In r²SCANh it lies 0.9 meV per Gd below them, which is too little to rank them. The order that can't be ranked against this one has a net moment. In r²SCAN itself, the best order with opposed spins lies 1.3 meV per Gd below parallel spins.", "r²SCAN had relaxed the crystal to 13.75 Å³ per atom.", "Band gap (r²SCANh): 4.29 eV, direct, at Γ. On this structure r²SCAN's gap is 3.43 eV, and direct."]}, "run_times": {"this_calculation": ["r²SCAN single point, 14 runs (spin-polarised): from 5 s (12 atoms, 4×4×4 k-mesh) to 24 s (12 atoms, 6×6×6 k-mesh) on 4 vCPUs, summing to 2.8 min.", "r²SCAN relaxation, 2 runs (12 atoms, spin-polarised, 6 steps): 19 s (4×4×4 k-mesh) and 19 s (32 k-points) on 4 vCPUs (Intel Xeon).", "r²SCANh single point, 3 runs (12 atoms, spin-polarised): from 15 s (32 k-points) to 26 s (3×3×3 k-mesh) on 16 vCPUs (AMD EPYC), summing to 58 s.", "PBEsol+U single point, 2 runs (12 atoms, 3×3×3 k-mesh, spin-polarised): 3 to 9 s each on 4 vCPUs (AMD EPYC).", "r²SCANh single point, 2 runs (12 atoms, 3×3×3 k-mesh, spin-polarised): 33 to 38 s each on 16 vCPUs (AMD EPYC).", "r²SCANh relaxation, 2 runs (12 atoms, 3×3×3 k-mesh, spin-polarised, 5 steps): 38 to 39 s each on 16 vCPUs (AMD EPYC).", "r²SCAN single point with band energies (12 atoms, 256 k-points, bands at 60 k-points, spin-polarised): 18 s on 16 vCPUs (Intel Xeon).", "r²SCAN single point with band energies (12 atoms, 256 k-points, bands at 4 k-points, spin-polarised): 18 s on 4 vCPUs (AMD EPYC).", "Together these used 76 vCPU-minutes."]}}